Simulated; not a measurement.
{"formula": "Zn3MnFe8O16", "space_group": "P-4m2", "property": "electronic permittivity and Born charges", "method": {"name": "HSE06 perturbation theory, with the ions held, on the structure from r²SCAN+U (U = 1.7 eV on Mn and 2.5 eV on Fe), in its magnetic order", "program": "dft", "known_error": "In our tests of HSE06 on 15 magnetic insulators, beside four in which it gave no value or didn't finish, the electronic permittivity was typically 6% from the measured one, and no crystal's mean error was much over 10%, except in two compounds of Eu, whose values were 20 and 51% too high."}, "notes": ["The indices and the reflectance, at normal incidence, hold well below the gap and above the vibrations, and the polarisability is by Clausius and Mossotti's relation. A single permittivity is a mean over directions, and the single index and the reflectance follow from the mean electronic permittivity. The principal indices are listed lowest first, and the birefringence is their spread.", "Tensors have x along a and y in the plane of a and b, and a Born tensor is that of the atom at its site's listed position, with a row for each direction of the field. An element's sites are numbered in the structure's order.", "The structure's stability wasn't tested in HSE06.", "The remaining notes are on the crystal's structure and ground state.", "In our tests on oxides, the gap in r²SCAN with a U missed measured ones by 0.5 eV on average, and was about as often too wide as too narrow.", "r²SCAN+U can choose the wrong magnetic order, or give one to a crystal that really has none."], "values": {"electronic_permittivity": 4.9, "refractive_index": 2.21, "principal_refractive_indices": [2.209, 2.209, 2.221], "birefringence": 0.012, "reflectance_below_the_gap": 0.143, "electronic_polarisability_Å3_per_formula_unit": 41.0, "electronic_permittivity_tensor": [[4.88, 0, 0], [0, 4.88, 0], [0, 0, 4.93]], "born_charges_e": [{"site": "Zn1", "mean": 2.42, "tensor": [[2.42, 0, 0], [0, 2.42, 0], [0, 0, 2.41]]}, {"site": "Zn2", "mean": 2.43, "tensor": [[2.45, 0, 0], [0, 2.41, 0], [0, 0, 2.43]]}, {"site": "Mn", "mean": 2.23, "tensor": [[2.23, 0, 0], [0, 2.23, 0], [0, 0, 2.24]]}, {"site": "Fe1", "mean": 3.49, "tensor": [[4.22, 0, -0.98], [0, 2.85, 0], [-0.95, 0, 3.41]]}, {"site": "Fe2", "mean": 3.51, "tensor": [[4.14, 0, 0.9], [0, 2.77, 0], [0.92, 0, 3.63]]}, {"site": "O1", "mean": -2.37, "tensor": [[-2.38, 0, 0.02], [0, -2.4, 0], [-0.01, 0, -2.33]]}, {"site": "O2", "mean": -2.33, "tensor": [[-2.32, 0, -0.05], [0, -2.35, 0], [0, 0, -2.33]]}, {"site": "O3", "mean": -2.29, "tensor": [[-2.25, 0, -0.09], [0, -2.31, 0], [-0.07, 0, -2.3]]}, {"site": "O4", "mean": -2.39, "tensor": [[-2.38, 0, 0.08], [0, -2.34, 0], [0.08, 0, -2.46]]}]}, "structure": {"cell": {"a": 5.987, "c": 8.477}, "sites": [["Zn", "1a", 0, 0, 0], ["Zn", "2g", 0, 0.5, 0.249], ["Mn", "1c", 0.5, 0.5, 0.5], ["Fe", "4j", 0.2494, 0, 0.3736], ["Fe", "4k", 0.249, 0.5, 0.8758], ["O", "4j", 0.2313, 0, 0.6148], ["O", "4j", 0.2692, 0, 0.1339], ["O", "4k", 0.2273, 0.5, 0.6373], ["O", "4k", 0.2705, 0.5, 0.1147]], "relaxed_in": "r²SCAN+U (U = 1.7 eV on Mn and 2.5 eV on Fe)", "starting_structure": "a calculated one from the Materials Project"}, "ground_state": {"method": "r²SCAN+U", "program": "dft", "energy_above_hull_meV_per_atom": 0, "magnetic_order": "antiferromagnetic"}, "run_times": {"this_property": ["HSE06 single point (56 atoms, 18 k-points, spin-polarised): 2.0 min on 16 vCPUs (AMD EPYC).", "HSE06 DFPT permittivity and Born charges with their ground state (56 atoms, 18 k-points, further k-points of its own for the field's response, spin-polarised): 15 min on 32 vCPUs (AMD EPYC).", "Together these used 8.8 vCPU-hours."]}}